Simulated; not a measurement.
{"formula": "Ca3RuN3", "space_group": "Cmcm", "property": "magnetic ordering temperature, exchange couplings and magnons", "method": {"name": "r²SCAN linear response, with a classical Monte Carlo", "program": "The DFT code and UppASD 6.0.2", "known_error": "On insulators it came within a fifth of the measured ordering temperature for 10 of 16 in our first test, but within a quarter for only 3 of 11 in a second, where it gave 0.5 to 5 times the measured one."}, "notes": ["These values belong to the calculated collinear order, which may well not be the real one, and another order would have others.", "The spins are turned slightly, with all the electrons free to relax, and the energy is mapped on E = −Σ J e·e over pairs of unit vectors, so a positive J favours parallel spins.", "The response is on a k-mesh of 432 points, with 152 empty bands and a smearing of 0.1 eV.", "The model leaves out anisotropy, which can hold a collinear order against a small gain.", "The Curie–Weiss temperature is much rougher than an ordering temperature, and can have the wrong sign where couplings compete.", "A coupling's neighbours are the number of such pairs that an atom of its first site has, on average.", "With the same couplings, quantum spins S would have mean-field and Curie–Weiss temperatures (S + 1)/S times as large as these classical ones.", "An element's sites are numbered as they come in the structure.", "The remaining notes are on the crystal's structure and ground state.", "r²SCAN can choose the wrong magnetic order, or give one to a crystal that really has none."], "caution": "Some of these results are doubtful; see the notes after them.", "values": {"neel_temperature_K": null, "mean_field_temperature_K": null, "curie_weiss_temperature_K": -122, "model_keeps_the_order": false, "magnon_bandwidth_meV": null, "mean_spins_with_what_they_induce_μB": {"Ru": 0.82}, "chief_couplings": [{"pair": "Ru–Ru", "distance_Å": 4.66, "neighbours": 2, "spins": "opposed", "J_meV": -8.5}, {"pair": "Ru–Ru", "distance_Å": 4.98, "neighbours": 2, "spins": "parallel", "J_meV": -5.1}, {"pair": "Ru–Ru", "distance_Å": 5.08, "neighbours": 4, "spins": "opposed", "J_meV": -1.3}, {"pair": "Ru–Ru", "distance_Å": 6.69, "neighbours": 4, "spins": "parallel", "J_meV": 0.39}, {"pair": "Ru–Ru", "distance_Å": 8.34, "neighbours": 8, "spins": "parallel", "J_meV": 0.08}, {"pair": "Ru–Ru", "distance_Å": 8.51, "neighbours": 2, "spins": "parallel", "J_meV": -1.5}]}, "structure": {"cell": {"a": 8.51, "b": 10.323, "c": 4.983}, "sites": [["Ca", "4c", 0, 0.1058, 0.25], ["Ca", "8g", 0.2157, 0.3831, 0.25], ["Ru", "4c", 0, 0.6907, 0.25], ["N", "4c", 0, 0.8779, 0.25], ["N", "8g", 0.2031, 0.6232, 0.25]], "relaxed_in": "r²SCAN", "starting_structure": "a calculated one from the Alexandria database"}, "ground_state": {"method": "r²SCAN", "program": "dft", "energy_above_hull_meV_per_atom": 0, "magnetic_order": "antiferromagnetic"}, "notes_on_the_results": {"notes": ["In this calculation it has a gap of only 0.07 eV. That is judged on a k-mesh, between whose points so narrow a gap may close. The moment on N2 (0.13 μB) counts as induced, and not as a spin.", "All of one atom's couplings add up to: Ru +11.6 meV. In such a sum each counts as positive where it favours this order. The model fades them out between 7 and 14 Å, and each sum is of the faded ones, though the chief couplings are given whole. In the model, parallel spins lie 22 meV per spin above this order, with the structure held.", "Cooled in UppASD, the model ends in a spiral or canted state, 3.0 meV per spin below this order. That gain is 34.3% of the cooled state's energy. In that state the Ru–Ru pairs at 4.66 Å that are opposed in this order have a mean cosine of −0.42, and the Ru–Ru pairs at 4.98 Å that are parallel in this order have a mean cosine of −0.65.", "In a classical Monte Carlo (UppASD) the cooled state orders at 25 K, against 68 K in mean field. Since that state isn't the collinear order that was calculated, neither of its temperatures is given as a value. Couplings from small turns may not hold so far from the calculated order, so they suggest only that turning some spins would lower it.", "The remaining notes are on the crystal's structure and ground state.", "Learned potentials relaxed some other structures of this formula and put them higher, and DFT didn't calculate them, so one may still be lower.", "Calculated moments can open a gap as narrow as this crystal's in one that is really a metal, as r²SCAN's do in TaSe₂, though a real gap may also be wider.", "The ground state leaves out spin–orbit coupling, which is strong on Ru, and can change or remove the moments, and with them the order and any gap."]}, "run_times": {"this_property": ["r²SCAN single point (14 atoms, 64 k-points, spin-polarised, light settings): 21 s on 4 vCPUs (AMD EPYC).", "r²SCAN single point with exchange couplings (14 atoms, 432 k-points, spin-polarised): 20 min on 16 vCPUs (AMD EPYC).", "UppASD, classical Heisenberg Monte Carlo temperature scan with the model's ground state (2 spins and 104 couplings per cell, supercells of some thousands of spins): 94 s on 16 vCPUs (AMD EPYC).", "Together these used 5.7 vCPU-hours."]}}